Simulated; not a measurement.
{"formula": "MnSn3Br6Cl2", "space_group": "C2/m", "property": "altermagnetism and spin splitting", "method": {"name": "r²SCAN+U+rVV10 (U = 1.7 eV on Mn)", "program": "dft", "known_error": "Its classing of a given order agreed with a second analysis for all 137 antiferromagnets in our tests, so it is as sure as the calculated order and structure."}, "notes": ["In the calculated order, spins are opposed in all of the Mn–Mn pairs at 6.35 Å and in none at 8.20 Å. The real crystal's pattern can be another.", "The values leave out spin–orbit coupling.", "The remaining notes are on the crystal's structure and ground state.", "In our tests on five chlorides and bromides, the gap in r²SCAN with a U was up to 1.5 eV too narrow.", "r²SCAN+U+rVV10 can choose the wrong magnetic order, or give one to a crystal that really has none."], "structure": {"cell": {"a": 14.438, "b": 8.205, "c": 6.354, "beta": 92.74}, "sites": [["Mn", "2a", 0, 0, 0], ["Sn", "2d", 0, 0.5, 0.5], ["Sn", "4e", 0.25, 0.25, 0], ["Br", "4i", 0.1449, 0, 0.7491], ["Br", "8j", 0.0817, 0.2359, 0.2455], ["Cl", "4i", 0.3297, 0, 0.2608]], "relaxed_in": "r²SCAN+U+rVV10 (U = 1.7 eV on Mn)", "starting_structure": "a calculated one from the Alexandria database"}, "values": {"is_altermagnet": false, "largest_spin_moment_within_a_sphere_μB": 4.56}, "ground_state": {"method": "r²SCAN+U+rVV10", "program": "dft", "energy_above_hull_meV_per_atom": 77, "magnetic_order": "antiferromagnetic"}, "notes_on_the_results": {"notes": ["It isn't an altermagnet, since a translation takes one spin's atoms to the other's, which makes the two spins' bands the same at every k-point. None of the orders that were searched is one."]}}